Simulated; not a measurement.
{"series": "Ions by the loss of NHMe from MH(NHMe)3, in the gas", "what_changes": "the central atom, M", "about": "These values are gathered from the members' own records, and the series may have further members that aren't given here. A pair of members is compared in the methods that have both. The methods disagree on it if two put it in opposite orders, each by more than any stated margin, and it's otherwise too close to tell if one is within that margin. Signs are counted likewise. A percentage is null where the mean size is within the margin. Agreement between methods doesn't show that they're right.", "quantities": [{"quantity": "the threshold at 0 K of dissociative attachment, with the electron on what is lost, in eV", "methods_and_checks": ["A threshold is the least energy that an electron has to bring for the parts at rest, with no barrier or resonance calculated, and a negative one means that the step gives out energy. Single points in PySCF, in a triple-zeta basis with diffuse functions (quadruple zeta for CCSD(T)), on ωB97X-D3(BJ) structures, with a shared spin–orbit shift and, unless the value is vertical, zero-point energy. A member may never have been made. Each ion has the lowest form that any start reached. Other isomers weren't searched for, and may lie lower. Thresholds of attachment aren't checked against measurements."], "members": [{"member": "e⁻ + TiH(NHMe)3 → TiH(NHMe)2 + NHMe⁻", "ωB97M-V": 3.11, "PBE0-D3(BJ)": 3.23, "r²SCAN-D4": 3.37, "B2GP-PLYP-D3(BJ)": 3.43, "CCSD(T)": 3.46}, {"member": "e⁻ + ZrH(NHMe)3 → ZrH(NHMe)2 + NHMe⁻", "ωB97M-V": 3.73, "PBE0-D3(BJ)": 3.68, "r²SCAN-D4": 3.62, "B2GP-PLYP-D3(BJ)": 3.82, "CCSD(T)": 3.77}, {"member": "e⁻ + VH(NHMe)3 → VH(NHMe)2 + NHMe⁻", "note": "ωB97M-V is 0.36 eV from CCSD(T) for this value, so the main value is unsure.", "ωB97M-V": 2.61, "PBE0-D3(BJ)": 2.75, "r²SCAN-D4": 2.94, "B2GP-PLYP-D3(BJ)": 3.0, "CCSD(T)": 2.96}], "agreement": {"margin": 0.05, "all methods": {"on_each_member's_sign": {"agree": 3, "disagree": 0}, "on_each_pair's_order": {"agree": 3, "disagree": 0}}, "PBE0-D3(BJ) against ωB97M-V": {"on_each_member's_sign": {"agree": 3, "disagree": 0}, "on_each_pair's_order": {"agree": 3, "disagree": 0}, "mean_difference": 0.07, "mean_absolute_difference_as_percent_of_the_mean_size": 3.3, "mean_absolute_difference_in_changes_between_members_as_percent_of_their_mean_size": 17.0}, "r²SCAN-D4 against ωB97M-V": {"on_each_member's_sign": {"agree": 3, "disagree": 0}, "on_each_pair's_order": {"agree": 3, "disagree": 0}, "mean_difference": 0.16, "mean_absolute_difference_as_percent_of_the_mean_size": 7.4, "mean_absolute_difference_in_changes_between_members_as_percent_of_their_mean_size": 39.3}, "B2GP-PLYP-D3(BJ) against ωB97M-V": {"on_each_member's_sign": {"agree": 3, "disagree": 0}, "on_each_pair's_order": {"agree": 3, "disagree": 0}, "mean_difference": 0.267, "mean_absolute_difference_as_percent_of_the_mean_size": 8.5, "mean_absolute_difference_in_changes_between_members_as_percent_of_their_mean_size": 26.8}, "CCSD(T) against ωB97M-V": {"on_each_member's_sign": {"agree": 3, "disagree": 0}, "on_each_pair's_order": {"agree": 3, "disagree": 0}, "mean_difference": 0.247, "mean_absolute_difference_as_percent_of_the_mean_size": 7.8, "mean_absolute_difference_in_changes_between_members_as_percent_of_their_mean_size": 27.7}}}, {"quantity": "the threshold at 0 K of dissociative ionisation, in eV", "methods_and_checks": ["A threshold is the least energy that an electron has to bring for the parts at rest, with no barrier or resonance calculated, and a negative one means that the step gives out energy. Single points in PySCF, in a triple-zeta basis with diffuse functions (quadruple zeta for CCSD(T)), on ωB97X-D3(BJ) structures, with a shared spin–orbit shift and, unless the value is vertical, zero-point energy. A member may never have been made. Each ion has the lowest form that any start reached. Other isomers weren't searched for, and may lie lower. The check that follows covers only the members that are marked as within it. On 16 measured thresholds of dissociative ionisation (of halomethanes, three hydrides and three carbonyls), ωB97M-V is off by a mean of 0.25 eV (2.1%), which passes the limit of 3% that was set beforehand, as do its trends."], "members": [{"member": "e⁻ + TiH(NHMe)3 → TiH(NHMe)2⁺ + NHMe + 2 e⁻", "ωB97M-V": 10.11, "PBE0-D3(BJ)": 9.99, "r²SCAN-D4": 9.92, "B2GP-PLYP-D3(BJ)": 10.13, "CCSD(T)": 10.35}, {"member": "e⁻ + ZrH(NHMe)3 → ZrH(NHMe)2⁺ + NHMe + 2 e⁻", "ωB97M-V": 9.98, "PBE0-D3(BJ)": 9.81, "r²SCAN-D4": 9.76, "B2GP-PLYP-D3(BJ)": 10.02, "CCSD(T)": 10.11}, {"member": "e⁻ + VH(NHMe)3 → VH(NHMe)2⁺ + NHMe + 2 e⁻", "note": "In the reference determinant of B2GP-PLYP-D3(BJ), VH(NHMe)2⁺ is a mixture of spins (⟨S²⟩ is 1.09, against 0.75 for a pure doublet), which makes B2GP-PLYP-D3(BJ) less sure.", "ωB97M-V": 10.02, "PBE0-D3(BJ)": 9.92, "r²SCAN-D4": 9.82, "B2GP-PLYP-D3(BJ)": 10.16, "CCSD(T)": 10.14}], "agreement": {"margin": 0.05, "all methods": {"on_each_member's_sign": {"agree": 3, "disagree": 0}, "on_each_pair's_order": {"agree": 1, "disagree": 0, "too_close_to_tell": 2}}, "PBE0-D3(BJ) against ωB97M-V": {"on_each_member's_sign": {"agree": 3, "disagree": 0}, "on_each_pair's_order": {"agree": 2, "disagree": 0, "too_close_to_tell": 1}, "mean_difference": -0.13, "mean_absolute_difference_as_percent_of_the_mean_size": 1.3, "mean_absolute_difference_in_changes_between_members_as_percent_of_their_mean_size": 53.8}, "r²SCAN-D4 against ωB97M-V": {"on_each_member's_sign": {"agree": 3, "disagree": 0}, "on_each_pair's_order": {"agree": 2, "disagree": 0, "too_close_to_tell": 1}, "mean_difference": -0.203, "mean_absolute_difference_as_percent_of_the_mean_size": 2.0, "mean_absolute_difference_in_changes_between_members_as_percent_of_their_mean_size": 23.1}, "B2GP-PLYP-D3(BJ) against ωB97M-V": {"on_each_member's_sign": {"agree": 3, "disagree": 0}, "on_each_pair's_order": {"agree": 1, "disagree": 0, "too_close_to_tell": 2}, "mean_difference": 0.0667, "mean_absolute_difference_as_percent_of_the_mean_size": 0.7, "mean_absolute_difference_in_changes_between_members_as_percent_of_their_mean_size": 92.3}, "CCSD(T) against ωB97M-V": {"on_each_member's_sign": {"agree": 3, "disagree": 0}, "on_each_pair's_order": {"agree": 2, "disagree": 0, "too_close_to_tell": 1}, "mean_difference": 0.163, "mean_absolute_difference_as_percent_of_the_mean_size": 1.6, "mean_absolute_difference_in_changes_between_members_as_percent_of_their_mean_size": 92.3}}}, {"quantity": "the threshold at 0 K of dissociative attachment, with the electron on what remains, in eV", "methods_and_checks": ["A threshold is the least energy that an electron has to bring for the parts at rest, with no barrier or resonance calculated, and a negative one means that the step gives out energy. Single points in PySCF, in a triple-zeta basis with diffuse functions (quadruple zeta for CCSD(T)), on ωB97X-D3(BJ) structures, with a shared spin–orbit shift and, unless the value is vertical, zero-point energy. A member may never have been made. Each ion has the lowest form that any start reached. Other isomers weren't searched for, and may lie lower. Thresholds of attachment aren't checked against measurements."], "members": [{"member": "e⁻ + TiH(NHMe)3 → TiH(NHMe)2⁻ + NHMe", "note": "ωB97M-V is 0.48 eV from CCSD(T) for this value, so the main value is unsure. CCSD(T) is unsure, since its triples move it by 0.62 eV for this value.", "ωB97M-V": 3.26, "PBE0-D3(BJ)": 3.27, "r²SCAN-D4": 3.45, "B2GP-PLYP-D3(BJ)": 3.68, "CCSD(T)": 3.74}, {"member": "e⁻ + ZrH(NHMe)3 → ZrH(NHMe)2⁻ + NHMe", "ωB97M-V": 3.92, "PBE0-D3(BJ)": 3.8, "r²SCAN-D4": 3.75, "B2GP-PLYP-D3(BJ)": 3.92, "CCSD(T)": 3.8}, {"member": "e⁻ + VH(NHMe)3 → VH(NHMe)2⁻ + NHMe", "note": "ωB97M-V is 0.50 eV from CCSD(T) for this value, so the main value is unsure. CCSD(T) is unsure, since its triples move it by 0.82 eV for this value.", "ωB97M-V": 2.28, "PBE0-D3(BJ)": 2.35, "r²SCAN-D4": 2.67, "B2GP-PLYP-D3(BJ)": 2.77, "CCSD(T)": 2.78}], "agreement": {"margin": 0.05, "all methods": {"on_each_member's_sign": {"agree": 3, "disagree": 0}, "on_each_pair's_order": {"agree": 3, "disagree": 0}}, "PBE0-D3(BJ) against ωB97M-V": {"on_each_member's_sign": {"agree": 3, "disagree": 0}, "on_each_pair's_order": {"agree": 3, "disagree": 0}, "mean_difference": -0.0133, "mean_absolute_difference_as_percent_of_the_mean_size": 2.1, "mean_absolute_difference_in_changes_between_members_as_percent_of_their_mean_size": 11.6}, "r²SCAN-D4 against ωB97M-V": {"on_each_member's_sign": {"agree": 3, "disagree": 0}, "on_each_pair's_order": {"agree": 3, "disagree": 0}, "mean_difference": 0.137, "mean_absolute_difference_as_percent_of_the_mean_size": 7.9, "mean_absolute_difference_in_changes_between_members_as_percent_of_their_mean_size": 34.1}, "B2GP-PLYP-D3(BJ) against ωB97M-V": {"on_each_member's_sign": {"agree": 3, "disagree": 0}, "on_each_pair's_order": {"agree": 3, "disagree": 0}, "mean_difference": 0.303, "mean_absolute_difference_as_percent_of_the_mean_size": 9.6, "mean_absolute_difference_in_changes_between_members_as_percent_of_their_mean_size": 29.9}, "CCSD(T) against ωB97M-V": {"on_each_member's_sign": {"agree": 3, "disagree": 0}, "on_each_pair's_order": {"agree": 3, "disagree": 0}, "mean_difference": 0.287, "mean_absolute_difference_as_percent_of_the_mean_size": 11.6, "mean_absolute_difference_in_changes_between_members_as_percent_of_their_mean_size": 37.8}}}]}